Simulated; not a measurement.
{"material": "Pt on BeTe(001)", "family": "semiconductors under one contact", "design": {"semiconductor": "BeTe", "face": "(001)", "contact": "Pt"}, "name": "Pt on BeTe(001)", "semiconductor": "BeTe", "semiconductor_face": "(001)", "contact": "Pt", "contact_structure": "fcc", "contact_space_group": "Fm-3m", "spin": "none, so any magnetic order is left out", "terminating_element": null, "segregated_element": null, "method": "Periodic cells of alternating semiconductor and contact, each with two interfaces and its own orientation of the contact, which takes the strain. The learned potential PET-MAD chose each cell's endings and arrangement. Our DFT code then relaxed all but the semiconductor's middle in r²SCAN (PAW, 480 eV). A barrier joins r²SCAN's Fermi level to the bulk's HSE06 band edges through the electrostatic potential in that middle, with spin–orbit coupling in the valence edge. It and the interface energy are means of the cell's two interfaces. The interface energy is against the bulk semiconductor and the strained contact, whose strain energy is the learned potential's, at the chemical potentials given, and against the pure element for any added atoms. A relaxation has settled once its forces are under 0.12 eV/Å and the next step promises under 0.03 eV, or once they are under 0.35 eV/Å and two steps have gained under 0.03 eV.", "check_against_measurements": {"summary": "The calculated electron barriers were compared with 84 published values, for cleanly laid metals and a few silicides on 16 semiconductors, and their difference between two semiconductors under one contact was 0.42 eV off (root mean square), or 0.38 eV without two partly finished cases. Diamond, SiC, GaN and ZnO were then set aside, as their barriers had been 0.6 to 1.2 eV off in separate checks of changing the contact, and on the other eleven it was 0.30 eV off, against 0.58 eV for predicting none, with barriers that were 0.16 eV too low on average, and nearly 0.4 eV on ZnS, ZnTe and CdTe. The difference between two contacts on one III–V crystal was worse than predicting none, and so was that between two nitrides or other such compounds on Si or Ge. On Ge, counting a later comparison, six of the seven contacts that were calculated under 0.35 eV measure 0.49 to 0.60. The ordered alloys, InAs, GaSb, AlSb, AlP, BP, BAs, BeTe, CdSe, the polar faces of CdS, compound contacts on any of these but Si and Ge, hole barriers, interface energies and the effect of changing the face are unchecked.", "properties": {"electron barrier": {"bar": "missed, with an error in a change of 0.42 eV, against a bar of 0.40 and 1.50 for predicting no change, once two partly finished cases are counted", "least_change_taken_as_resolved": "0.45 eV"}}, "failed": {"a barrier's change between two contacts on one III–V crystal": "an error in a change of 0.22 eV, against a bar of 0.40 and 0.17 for predicting no change", "a barrier's change between two nitrides or other such compounds on Si or Ge": "an error in a change of 0.36 eV, against a bar of 0.40 and 0.26 for predicting no change"}}, "notes": ["every interface is clean and at 0 K; the search lets the outer 3 to 4 Å of each crystal mix, which for a reactive metal can take up most or all of the contact, as that may be only 11 Å thick", "the search is short and can miss the lowest arrangement, and the barriers have no image lowering or band bending", "the k-mesh is shifted to leave out the zone's centre, so states at a band's very edge aren't sampled; a negative barrier means that the Fermi level lies in the band, and its size is rough", "VASP supplied the band edges' small steps from the k-mesh to the true extrema, and the spin–orbit shift"], "caution": "Some of these results are doubtful; see the notes after them.", "electron_barrier_eV": 2.1, "hole_barrier_eV": 0.3, "hse06_band_gap_eV": 2.41, "interface_energy_J_per_m2": -0.76, "values_are": "means over the cells", "cells_without_a_result": 0, "barrier_standard_error_eV": 0.15, "barrier_standard_error_is": "from the difference between a cell's two interfaces", "chemical_potentials_against_the_elements_eV": {"Be": -0.47, "Te": -0.47, "Pt": 0.0}, "cells": [{"contact_face": "(110)", "contact_strains_percent": [1.6, -4.2], "area_angstrom2": 64.1, "formula": "Be42Pt54Te36", "electron_barrier_eV": 1.89, "hole_barrier_eV": 0.52, "interface_energy_J_per_m2": -0.89, "rough_electron_barriers_at_the_semiconductors_upper_and_lower_faces_from_the_field_in_its_middle_eV": [2.35, 1.42], "k_mesh": [4, 4, 1], "largest_force_eV_per_angstrom": 0.075, "relaxation_settled": true, "thickest_mixed_layer_angstrom": 4.2, "contact_atoms": 54, "contact_atoms_over_3.6_angstrom_from_the_semiconductors": 16, "structure_from_the_learned_potential": {"lattice_angstrom": [[8.005, 0.0, 0.0], [0.0, 8.005, 0.0], [-1.563, 0.776, 40.095]], "species": ["Pt", "Pt", "Pt", "Pt", "Pt", "Pt", "Be", "Pt", "Pt", "Pt", "Pt", "Pt", "Be", "Be", "Be", "Be", "Be", "Pt", "Pt", "Be", "Be", "Pt", "Pt", "Pt", "Pt", "Te", "Pt", "Te", "Te", "Te", "Te", "Te", "Te", "Te", "Be", "Be", "Be", "Be", "Te", "Te", "Te", "Te", "Be", "Be", "Be", "Be", "Te", "Te", "Te", "Te", "Be", "Be", "Be", "Be", "Te", "Te", "Te", "Te", "Be", "Be", "Be", "Be", "Te", "Te", "Te", "Te", "Be", "Be", "Be", "Be", "Te", "Te", "Te", "Te", "Be", "Be", "Be", "Be", "Te", "Te", "Te", "Te", "Be", "Te", "Te", "Te", "Te", "Pt", "Pt", "Pt", "Pt", "Pt", "Be", "Be", "Be", "Be", "Pt", "Be", "Be", "Be", "Be", "Be", "Pt", "Pt", "Pt", "Pt", "Pt", "Pt", "Pt", "Pt", "Pt", "Pt", "Pt", "Pt", "Pt", "Pt", "Pt", "Pt", "Pt", "Pt", "Pt", "Pt", "Pt", "Pt", "Pt", "Pt", "Pt", "Pt", "Pt", "Pt", "Pt", "Pt"], "cartesian_positions_angstrom": [[5.799, 0.212, -17.074], [5.9, 5.564, -17.051], [1.828, 0.232, -16.919], [5.785, 2.868, -16.966], [1.701, 2.879, -16.811], [1.663, 5.567, -16.764], [7.724, 4.309, -16.049], [3.868, 4.344, -15.663], [3.922, 7.022, -15.384], [7.762, 7.125, -15.352], [7.651, 1.961, -15.151], [3.568, 1.687, -15.018], [5.746, 0.461, -14.911], [5.784, 5.418, -14.864], [1.78, 0.11, -14.66], [5.572, 3.12, -14.714], [1.709, 3.632, -14.678], [1.829, 5.842, -13.965], [7.462, 4.208, -13.708], [7.68, 0.449, -13.402], [3.936, 0.038, -13.36], [1.506, 1.857, -13.117], [6.004, 6.824, -13.209], [3.595, 3.795, -13.079], [5.609, 1.703, -12.982], [0.154, 6.013, -11.873], [2.366, 7.631, -11.829], [7.609, 2.298, -11.389], [4.2, 5.802, -11.568], [3.593, 1.925, -11.198], [6.005, -0.578, -8.554], [1.984, 7.406, -8.544], [2.01, 4.556, -8.523], [6.023, 4.557, -8.494], [7.982, 7.841, -7.115], [4.012, 7.835, -7.127], [8.021, 4.162, -7.085], [4.01, 4.162, -7.092], [4.002, 6.009, -5.544], [4.004, 1.991, -5.836], [0.001, 6.008, -5.54], [0.005, 1.999, -5.83], [6.004, 2.001, -4.245], [6.004, 6.004, -4.245], [2.001, 2.001, -4.245], [2.001, 6.004, -4.245], [6.004, 4.002, -2.83], [6.004, 8.005, -2.83], [2.001, 4.002, -2.83], [2.001, 8.005, -2.83], [0.0, 0.0, -1.415], [0.0, 4.002, -1.415], [4.002, 0.0, -1.415], [4.002, 4.002, -1.415], [0.0, 2.001, 0.0], [0.0, 6.004, 0.0], [4.002, 2.001, 0.0], [4.002, 6.004, 0.0], [2.001, 6.004, 1.415], [2.001, 2.001, 1.415], [6.004, 6.004, 1.415], [6.004, 2.001, 1.415], [2.001, 8.005, 2.83], [2.001, 4.002, 2.83], [6.004, 8.005, 2.83], [6.004, 4.002, 2.83], [4.002, 4.002, 4.245], [4.002, 0.0, 4.245], [8.005, 4.002, 4.245], [8.005, 0.0, 4.245], [4.001, 5.962, 5.732], [3.986, 2.039, 5.73], [0.005, 6.049, 5.598], [0.009, 1.952, 5.598], [6.067, 1.984, 7.069], [1.93, 6.04, 7.115], [6.077, 6.074, 7.101], [1.923, 1.922, 7.14], [6.573, 4.01, 8.436], [1.404, 3.989, 8.462], [6.038, 0.052, 8.544], [1.944, 7.956, 8.635], [4.015, 7.892, 9.871], [7.707, 6.275, 11.292], [4.808, 5.856, 11.384], [2.444, 2.336, 11.69], [6.083, 2.086, 11.938], [3.853, 0.137, 12.245], [0.75, 7.577, 13.312], [0.284, 2.252, 13.393], [0.45, 4.97, 13.425], [4.264, 2.5, 13.806], [6.379, 3.831, 13.878], [2.21, 3.645, 13.911], [2.348, 1.046, 13.937], [2.778, 6.529, 13.947], [5.049, 6.276, 13.949], [4.382, 0.376, 14.989], [4.25, 4.443, 15.13], [8.129, 6.407, 15.163], [8.088, 0.832, 15.167], [0.226, 3.556, 15.303], [6.218, 2.259, 15.641], [2.125, 5.055, 15.709], [2.277, 2.384, 15.782], [2.178, 7.726, 15.794], [6.374, 4.939, 15.894], [6.282, 7.611, 15.97], [4.157, 6.314, 17.249], [4.23, 0.99, 17.269], [4.234, 3.653, 17.307], [0.185, 1.043, 17.398], [0.262, 6.355, 17.473], [0.222, 3.686, 17.506], [6.194, 2.344, 18.808], [2.231, 2.344, 18.774], [6.186, 5.013, 18.791], [2.247, 5.014, 18.805], [6.204, 7.676, 18.823], [2.238, 7.691, 18.773], [4.22, 3.672, 20.242], [0.222, 3.675, 20.33], [4.223, 6.344, 20.199], [0.237, 6.35, 20.326], [4.227, 1.014, 20.188], [0.231, 1.02, 20.267], [2.203, 5.001, 21.704], [6.256, 4.993, 21.693], [2.221, 7.678, 21.691], [6.274, 7.683, 21.694], [2.208, 2.326, 21.729], [6.231, 2.33, 21.753]]}, "structure_relaxed_in_r2scan": {"lattice_angstrom": [[8.005, 0.0, 0.0], [0.0, 8.005, 0.0], [-1.581, 0.785, 40.089]], "species": ["Pt", "Pt", "Pt", "Pt", "Pt", "Pt", "Be", "Pt", "Pt", "Pt", "Pt", "Pt", "Be", "Be", "Be", "Be", "Be", "Pt", "Pt", "Be", "Be", "Pt", "Pt", "Pt", "Pt", "Te", "Pt", "Te", "Te", "Te", "Te", "Te", "Te", "Te", "Be", "Be", "Be", "Be", "Te", "Te", "Te", "Te", "Be", "Be", "Be", "Be", "Te", "Te", "Te", "Te", "Be", "Be", "Be", "Be", "Te", "Te", "Te", "Te", "Be", "Be", "Be", "Be", "Te", "Te", "Te", "Te", "Be", "Be", "Be", "Be", "Te", "Te", "Te", "Te", "Be", "Be", "Be", "Be", "Te", "Te", "Te", "Te", "Be", "Te", "Te", "Te", "Te", "Pt", "Pt", "Pt", "Pt", "Pt", "Be", "Be", "Be", "Be", "Pt", "Be", "Be", "Be", "Be", "Be", "Pt", "Pt", "Pt", "Pt", "Pt", "Pt", "Pt", "Pt", "Pt", "Pt", "Pt", "Pt", "Pt", "Pt", "Pt", "Pt", "Pt", "Pt", "Pt", "Pt", "Pt", "Pt", "Pt", "Pt", "Pt", "Pt", "Pt", "Pt", "Pt", "Pt"], "cartesian_positions_angstrom": [[5.804, 0.213, -17.059], [5.918, 5.562, -17.089], [1.848, 0.207, -16.899], [5.758, 2.856, -16.966], [1.689, 2.852, -16.811], [1.625, 5.532, -16.762], [7.714, 4.334, -16.054], [3.884, 4.39, -15.702], [3.925, 7.048, -15.396], [7.791, 7.144, -15.34], [7.615, 1.947, -15.166], [3.537, 1.738, -15.017], [5.752, 0.443, -14.886], [5.838, 5.416, -14.902], [1.816, 0.122, -14.623], [5.567, 3.152, -14.724], [1.702, 3.641, -14.722], [1.836, 5.83, -13.982], [7.478, 4.173, -13.71], [7.681, 0.432, -13.396], [3.977, 0.052, -13.382], [1.448, 1.923, -13.093], [6.005, 6.782, -13.205], [3.614, 3.788, -13.118], [5.618, 1.743, -12.987], [0.182, 6.015, -11.884], [2.39, 7.686, -11.883], [7.581, 2.2, -11.32], [4.165, 5.811, -11.577], [3.599, 1.95, -11.216], [6.006, -0.591, -8.534], [1.976, 7.417, -8.516], [2.003, 4.567, -8.512], [6.018, 4.553, -8.49], [7.982, 7.838, -7.085], [4.01, 7.838, -7.105], [8.013, 4.156, -7.074], [4.005, 4.161, -7.083], [4.0, 6.006, -5.545], [4.002, 1.995, -5.814], [-0.0, 6.002, -5.537], [0.001, 1.994, -5.806], [6.004, 2.001, -4.245], [6.004, 6.004, -4.245], [2.001, 2.001, -4.245], [2.001, 6.004, -4.245], [6.004, 4.002, -2.83], [6.004, 8.005, -2.83], [2.001, 4.002, -2.83], [2.001, 8.005, -2.83], [0.0, 0.0, -1.415], [0.0, 4.002, -1.415], [4.002, 0.0, -1.415], [4.002, 4.002, -1.415], [0.0, 2.001, 0.0], [0.0, 6.004, 0.0], [4.002, 2.001, 0.0], [4.002, 6.004, 0.0], [2.001, 6.004, 1.415], [2.001, 2.001, 1.415], [6.004, 6.004, 1.415], [6.004, 2.001, 1.415], [2.001, 8.005, 2.83], [2.001, 4.002, 2.83], [6.004, 8.005, 2.83], [6.004, 4.002, 2.83], [4.002, 4.002, 4.245], [4.002, 0.0, 4.245], [8.005, 4.002, 4.245], [8.005, 0.0, 4.245], [4.004, 5.97, 5.723], [3.987, 2.038, 5.718], [0.006, 6.052, 5.603], [0.009, 1.954, 5.603], [6.062, 1.982, 7.058], [1.936, 6.044, 7.1], [6.08, 6.068, 7.093], [1.931, 1.933, 7.125], [6.576, 4.008, 8.435], [1.419, 3.998, 8.456], [6.056, 0.056, 8.546], [1.945, 7.969, 8.621], [4.022, 7.879, 9.839], [7.733, 6.26, 11.266], [4.817, 5.881, 11.4], [2.421, 2.299, 11.686], [6.055, 2.005, 11.938], [3.814, 0.105, 12.311], [0.787, 7.603, 13.271], [0.247, 2.267, 13.408], [0.439, 5.002, 13.428], [4.268, 2.506, 13.78], [6.39, 3.843, 13.881], [2.193, 3.639, 13.903], [2.355, 1.062, 13.963], [2.764, 6.514, 13.943], [5.037, 6.273, 13.979], [4.371, 0.398, 14.979], [4.263, 4.398, 15.108], [8.156, 6.452, 15.157], [8.1, 0.834, 15.153], [0.233, 3.585, 15.3], [6.205, 2.268, 15.652], [2.133, 5.065, 15.704], [2.275, 2.4, 15.81], [2.172, 7.723, 15.81], [6.395, 4.954, 15.897], [6.295, 7.617, 15.963], [4.157, 6.301, 17.204], [4.236, 0.983, 17.262], [4.25, 3.652, 17.31], [0.193, 1.044, 17.378], [0.263, 6.348, 17.474], [0.234, 3.679, 17.504], [6.194, 2.343, 18.811], [2.236, 2.336, 18.805], [6.187, 5.015, 18.784], [2.262, 5.005, 18.8], [6.204, 7.677, 18.808], [2.255, 7.697, 18.768], [4.218, 3.669, 20.252], [0.21, 3.654, 20.326], [4.225, 6.344, 20.186], [0.231, 6.336, 20.31], [4.235, 1.017, 20.194], [0.216, 0.999, 20.257], [2.188, 5.0, 21.673], [6.253, 4.973, 21.685], [2.208, 7.663, 21.684], [6.274, 7.681, 21.682], [2.18, 2.322, 21.726], [6.223, 2.318, 21.745]]}}, {"contact_face": "(100)", "contact_strains_percent": [1.6, 1.6], "area_angstrom2": 80.1, "formula": "Be52Pt70Te44", "electron_barrier_eV": 2.14, "hole_barrier_eV": 0.27, "interface_energy_J_per_m2": -0.66, "rough_electron_barriers_at_the_semiconductors_upper_and_lower_faces_from_the_field_in_its_middle_eV": [1.8, 2.48], "k_mesh": [4, 4, 1], "largest_force_eV_per_angstrom": 0.074, "relaxation_settled": true, "thickest_mixed_layer_angstrom": 5.1, "contact_atoms": 70, "contact_atoms_over_3.6_angstrom_from_the_semiconductors": 14, "structure_from_the_learned_potential": {"lattice_angstrom": [[4.002, 8.005, 0.0], [-8.005, 4.002, 0.0], [1.429, -1.091, 40.047]], "species": ["Be", "Pt", "Pt", "Pt", "Pt", "Pt", "Pt", "Pt", "Pt", "Pt", "Be", "Be", "Be", "Be", "Be", "Be", "Pt", "Be", "Pt", "Pt", "Pt", "Be", "Be", "Pt", "Pt", "Pt", "Pt", "Pt", "Pt", "Te", "Pt", "Te", "Te", "Te", "Te", "Be", "Be", "Te", "Te", "Te", "Te", "Te", "Be", "Be", "Be", "Be", "Be", "Te", "Te", "Te", "Te", "Te", "Be", "Be", "Be", "Be", "Be", "Te", "Te", "Te", "Te", "Te", "Be", "Be", "Be", "Be", "Be", "Te", "Te", "Te", "Te", "Te", "Be", "Be", "Be", "Be", "Be", "Te", "Te", "Te", "Te", "Te", "Be", "Be", "Be", "Be", "Be", "Te", "Te", "Te", "Te", "Te", "Be", "Be", "Be", "Be", "Be", "Te", "Te", "Te", "Te", "Te", "Pt", "Te", "Te", "Te", "Te", "Pt", "Be", "Pt", "Pt", "Pt", "Pt", "Pt", "Pt", "Be", "Pt", "Pt", "Be", "Be", "Be", "Be", "Be", "Be", "Be", "Be", "Pt", "Pt", "Pt", "Pt", "Pt", "Pt", "Pt", "Pt", "Pt", "Pt", "Pt", "Pt", "Pt", "Pt", "Pt", "Pt", "Pt", "Pt", "Pt", "Pt", "Pt", "Pt", "Pt", "Pt", "Pt", "Pt", "Pt", "Pt", "Pt", "Pt", "Pt", "Pt", "Pt", "Pt", "Pt", "Pt", "Pt", "Pt", "Pt", "Pt"], "cartesian_positions_angstrom": [[-4.218, 5.576, -17.019], [-3.396, 11.156, -16.451], [-1.716, 2.347, -16.331], [1.384, 4.829, -16.329], [-6.793, 5.977, -16.269], [-3.798, 8.148, -16.222], [-1.545, 5.219, -16.185], [1.756, 7.599, -16.196], [-1.014, 8.071, -16.169], [-4.626, 2.917, -16.041], [0.64, 9.289, -15.034], [0.122, 6.267, -15.012], [-2.339, 9.561, -14.964], [-2.702, 3.687, -14.844], [-5.658, 7.469, -14.828], [-6.243, 4.202, -14.852], [-4.282, 5.441, -14.785], [-2.416, 6.951, -14.748], [-4.816, 9.985, -14.486], [-0.143, 3.55, -14.415], [-0.409, 0.77, -14.306], [1.683, 7.6, -13.673], [-4.637, 3.082, -13.651], [-0.612, 7.942, -13.447], [-1.963, 5.214, -13.24], [-4.077, 7.76, -13.149], [-2.517, 2.171, -13.096], [-2.643, 10.106, -12.817], [-6.063, 4.799, -12.656], [1.32, 3.459, -12.309], [2.328, 5.949, -11.892], [-0.552, 0.323, -11.671], [-3.796, 5.753, -11.476], [-0.28, 6.261, -11.447], [-0.485, 9.808, -11.386], [2.152, 5.958, -9.652], [-1.98, 6.064, -9.423], [-1.992, 3.892, -8.573], [-5.979, 7.866, -8.495], [-5.996, 4.073, -8.572], [-2.045, 8.197, -8.462], [1.999, 8.002, -8.467], [-4.041, 4.021, -7.159], [-7.931, 3.994, -7.125], [-0.012, 4.002, -7.115], [-0.02, 8.001, -7.069], [-4.025, 8.012, -7.041], [0.005, 10.024, -5.658], [-3.998, 5.992, -5.646], [-4.0, 10.02, -5.633], [-0.0, 1.998, -5.657], [-0.006, 5.993, -5.654], [2.001, 6.004, -4.245], [-2.001, 2.001, -4.245], [-2.001, 6.004, -4.245], [-2.001, 10.006, -4.245], [-6.004, 6.004, -4.245], [2.001, 8.005, -2.83], [-2.001, 4.002, -2.83], [-2.001, 8.005, -2.83], [-6.004, 4.002, -2.83], [-6.004, 8.005, -2.83], [-4.002, 8.005, -1.415], [0.0, 0.0, -1.415], [0.0, 4.002, -1.415], [0.0, 8.005, -1.415], [-4.002, 4.002, -1.415], [-4.002, 10.006, 0.0], [0.0, 2.001, 0.0], [0.0, 6.004, 0.0], [0.0, 10.006, 0.0], [-4.002, 6.004, 0.0], [-2.001, 6.004, 1.415], [-2.001, 10.006, 1.415], [-6.004, 6.004, 1.415], [2.001, 6.004, 1.415], [-2.001, 2.001, 1.415], [-2.001, 8.005, 2.83], [-6.004, 4.002, 2.83], [-6.004, 8.005, 2.83], [2.001, 8.005, 2.83], [-2.001, 4.002, 2.83], [0.0, 4.002, 4.245], [0.0, 8.005, 4.245], [-4.002, 4.002, 4.245], [-4.002, 8.005, 4.245], [4.002, 8.005, 4.245], [-0.013, 5.951, 5.635], [-0.016, 10.008, 5.549], [-3.988, 6.033, 5.609], [-3.988, 10.043, 5.774], [0.002, 1.977, 5.808], [1.898, 5.947, 7.167], [-1.866, 10.046, 7.116], [-2.156, 1.901, 7.074], [-2.01, 6.084, 7.032], [-5.86, 6.065, 7.192], [-5.396, 4.016, 8.591], [-5.662, 8.029, 8.59], [1.319, 7.983, 8.523], [-2.471, 4.009, 8.417], [-1.598, 8.009, 8.52], [-1.342, 4.029, 10.715], [0.606, 2.307, 10.955], [-4.471, 10.682, 11.201], [-3.628, 6.635, 11.554], [0.082, 9.56, 11.946], [-1.238, 6.191, 12.402], [-2.347, 4.235, 12.705], [1.346, 7.13, 12.685], [-5.015, 8.588, 12.847], [-5.539, 5.487, 12.891], [-2.493, 10.262, 12.943], [-0.281, 0.803, 13.051], [-0.043, 3.759, 13.077], [-4.678, 10.615, 13.733], [-4.027, 3.366, 13.841], [-0.807, 8.289, 14.017], [1.447, 5.327, 14.453], [-1.626, 2.812, 14.529], [-3.364, 8.79, 14.521], [-3.915, 6.046, 14.531], [-1.141, 5.75, 14.577], [-6.774, 6.42, 14.583], [-6.945, 3.77, 14.623], [1.886, 8.142, 14.659], [-5.147, 7.727, 15.666], [0.063, 4.061, 15.792], [-0.373, 1.259, 15.809], [-5.462, 4.9, 15.821], [-1.942, 10.087, 15.869], [-2.68, 4.523, 15.866], [-3.158, 1.702, 15.909], [-2.412, 7.25, 15.913], [-4.769, 10.485, 15.904], [0.438, 6.833, 15.943], [-7.13, 3.67, 17.859], [-3.588, 8.878, 17.88], [-3.967, 6.101, 17.904], [-4.363, 3.286, 17.916], [2.033, 8.116, 17.896], [1.606, 5.275, 17.868], [-6.738, 6.478, 17.816], [-0.781, 8.492, 17.93], [-1.178, 5.645, 17.926], [-1.544, 2.86, 17.902], [-4.794, 10.5, 19.799], [-5.201, 7.715, 19.777], [-5.565, 4.89, 19.79], [-2.004, 10.047, 19.838], [0.439, 6.906, 19.846], [0.035, 4.072, 19.832], [-0.324, 1.267, 19.805], [-2.37, 7.254, 19.846], [-2.758, 4.438, 19.844], [-3.157, 1.666, 19.865], [1.597, 5.324, 21.773], [-6.744, 6.509, 21.755], [-7.164, 3.685, 21.716], [-3.618, 8.841, 21.749], [-1.167, 5.653, 21.811], [-1.571, 2.859, 21.815], [2.048, 8.104, 21.819], [-3.962, 6.065, 21.736], [-4.36, 3.27, 21.768], [-0.759, 8.45, 21.788]]}, "structure_relaxed_in_r2scan": {"lattice_angstrom": [[4.002, 8.005, 0.0], [-8.005, 4.002, 0.0], [1.441, -1.072, 40.043]], "species": ["Be", "Pt", "Pt", "Pt", "Pt", "Pt", "Pt", "Pt", "Pt", "Pt", "Be", "Be", "Be", "Be", "Be", "Be", "Pt", "Be", "Pt", "Pt", "Pt", "Be", "Be", "Pt", "Pt", "Pt", "Pt", "Pt", "Pt", "Te", "Pt", "Te", "Te", "Te", "Te", "Be", "Be", "Te", "Te", "Te", "Te", "Te", "Be", "Be", "Be", "Be", "Be", "Te", "Te", "Te", "Te", "Te", "Be", "Be", "Be", "Be", "Be", "Te", "Te", "Te", "Te", "Te", "Be", "Be", "Be", "Be", "Be", "Te", "Te", "Te", "Te", "Te", "Be", "Be", "Be", "Be", "Be", "Te", "Te", "Te", "Te", "Te", "Be", "Be", "Be", "Be", "Be", "Te", "Te", "Te", "Te", "Te", "Be", "Be", "Be", "Be", "Be", "Te", "Te", "Te", "Te", "Te", "Pt", "Te", "Te", "Te", "Te", "Pt", "Be", "Pt", "Pt", "Pt", "Pt", "Pt", "Pt", "Be", "Pt", "Pt", "Be", "Be", "Be", "Be", "Be", "Be", "Be", "Be", "Pt", "Pt", "Pt", "Pt", "Pt", "Pt", "Pt", "Pt", "Pt", "Pt", "Pt", "Pt", "Pt", "Pt", "Pt", "Pt", "Pt", "Pt", "Pt", "Pt", "Pt", "Pt", "Pt", "Pt", "Pt", "Pt", "Pt", "Pt", "Pt", "Pt", "Pt", "Pt", "Pt", "Pt", "Pt", "Pt", "Pt", "Pt", "Pt", "Pt"], "cartesian_positions_angstrom": [[-4.202, 5.571, -17.007], [-3.362, 11.183, -16.481], [-1.739, 2.335, -16.344], [1.362, 4.831, -16.318], [-6.764, 5.935, -16.275], [-3.797, 8.112, -16.209], [-1.568, 5.198, -16.18], [1.731, 7.604, -16.229], [-1.014, 8.054, -16.197], [-4.61, 2.933, -16.055], [0.614, 9.292, -15.04], [0.087, 6.246, -14.989], [-2.304, 9.561, -15.026], [-2.687, 3.645, -14.799], [-5.662, 7.455, -14.851], [-6.245, 4.12, -14.773], [-4.283, 5.426, -14.767], [-2.412, 6.957, -14.732], [-4.835, 10.023, -14.536], [-0.149, 3.48, -14.446], [-0.396, 0.767, -14.308], [1.658, 7.617, -13.755], [-4.595, 3.065, -13.69], [-0.625, 7.913, -13.443], [-1.916, 5.227, -13.279], [-4.135, 7.822, -13.164], [-2.526, 2.09, -13.07], [-2.657, 10.157, -12.91], [-6.042, 4.802, -12.589], [1.324, 3.419, -12.318], [2.328, 5.929, -11.881], [-0.596, 0.337, -11.657], [-3.769, 5.776, -11.502], [-0.279, 6.237, -11.424], [-0.55, 9.868, -11.409], [2.158, 5.926, -9.66], [-1.962, 6.117, -9.47], [-1.992, 3.948, -8.556], [-5.985, 7.838, -8.474], [-5.989, 4.095, -8.522], [-2.043, 8.216, -8.424], [2.007, 7.966, -8.457], [-4.007, 4.036, -7.124], [-7.951, 4.0, -7.092], [-0.024, 4.005, -7.103], [-0.021, 8.013, -7.058], [-4.025, 8.01, -7.029], [0.009, 10.027, -5.658], [-3.995, 6.005, -5.636], [-4.005, 10.017, -5.632], [-0.003, 2.009, -5.656], [-0.0, 5.998, -5.654], [2.001, 6.004, -4.245], [-2.001, 2.001, -4.245], [-2.001, 6.004, -4.245], [-2.001, 10.006, -4.245], [-6.004, 6.004, -4.245], [2.001, 8.005, -2.83], [-2.001, 4.002, -2.83], [-2.001, 8.005, -2.83], [-6.004, 4.002, -2.83], [-6.004, 8.005, -2.83], [-4.002, 8.005, -1.415], [0.0, 0.0, -1.415], [0.0, 4.002, -1.415], [0.0, 8.005, -1.415], [-4.002, 4.002, -1.415], [-4.002, 10.006, 0.0], [0.0, 2.001, 0.0], [0.0, 6.004, 0.0], [0.0, 10.006, 0.0], [-4.002, 6.004, 0.0], [-2.001, 6.004, 1.415], [-2.001, 10.006, 1.415], [-6.004, 6.004, 1.415], [2.001, 6.004, 1.415], [-2.001, 2.001, 1.415], [-2.001, 8.005, 2.83], [-6.004, 4.002, 2.83], [-6.004, 8.005, 2.83], [2.001, 8.005, 2.83], [-2.001, 4.002, 2.83], [0.0, 4.002, 4.245], [0.0, 8.005, 4.245], [-4.002, 4.002, 4.245], [-4.002, 8.005, 4.245], [4.002, 8.005, 4.245], [-0.005, 5.945, 5.632], [-0.011, 10.007, 5.546], [-3.989, 6.044, 5.613], [-3.994, 10.04, 5.773], [0.001, 1.971, 5.794], [1.896, 5.956, 7.164], [-1.867, 10.039, 7.084], [-2.148, 1.892, 7.053], [-1.999, 6.073, 7.012], [-5.875, 6.05, 7.168], [-5.402, 4.001, 8.554], [-5.708, 8.007, 8.574], [1.336, 7.986, 8.519], [-2.48, 4.004, 8.382], [-1.562, 8.004, 8.476], [-1.357, 4.074, 10.687], [0.547, 2.3, 10.905], [-4.445, 10.605, 11.23], [-3.607, 6.622, 11.49], [0.049, 9.597, 11.947], [-1.226, 6.195, 12.377], [-2.324, 4.226, 12.732], [1.357, 7.113, 12.676], [-5.052, 8.526, 12.88], [-5.529, 5.515, 12.83], [-2.478, 10.292, 13.02], [-0.256, 0.814, 13.041], [-0.034, 3.754, 13.05], [-4.665, 10.602, 13.741], [-4.03, 3.427, 13.854], [-0.784, 8.258, 14.02], [1.453, 5.376, 14.458], [-1.621, 2.818, 14.522], [-3.372, 8.77, 14.512], [-3.944, 6.014, 14.555], [-1.134, 5.775, 14.584], [-6.768, 6.388, 14.568], [-6.974, 3.783, 14.664], [1.901, 8.159, 14.64], [-5.17, 7.727, 15.667], [0.064, 4.069, 15.762], [-0.378, 1.274, 15.823], [-5.468, 4.888, 15.862], [-1.974, 10.063, 15.887], [-2.662, 4.525, 15.887], [-3.169, 1.715, 15.887], [-2.428, 7.249, 15.924], [-4.774, 10.5, 15.902], [0.457, 6.847, 15.968], [-7.129, 3.679, 17.888], [-3.613, 8.871, 17.885], [-3.967, 6.097, 17.896], [-4.364, 3.28, 17.926], [2.041, 8.135, 17.903], [1.607, 5.275, 17.874], [-6.733, 6.496, 17.835], [-0.793, 8.5, 17.927], [-1.169, 5.649, 17.919], [-1.532, 2.874, 17.889], [-4.806, 10.516, 19.804], [-5.192, 7.725, 19.796], [-5.552, 4.91, 19.815], [-1.998, 10.044, 19.849], [0.423, 6.9, 19.816], [0.045, 4.072, 19.84], [-0.323, 1.28, 19.811], [-2.381, 7.261, 19.843], [-2.746, 4.457, 19.831], [-3.153, 1.675, 19.848], [1.579, 5.33, 21.77], [-6.732, 6.501, 21.762], [-7.16, 3.686, 21.709], [-3.634, 8.872, 21.755], [-1.169, 5.65, 21.79], [-1.561, 2.863, 21.798], [2.035, 8.117, 21.795], [-3.948, 6.092, 21.757], [-4.309, 3.294, 21.734], [-0.762, 8.449, 21.774]]}}, {"contact_face": "(111)", "contact_strains_percent": [-0.5, -4.2], "area_angstrom2": 96.1, "formula": "Be62Pt88Te54", "electron_barrier_eV": 2.11, "hole_barrier_eV": 0.3, "interface_energy_J_per_m2": -0.84, "rough_electron_barriers_at_the_semiconductors_upper_and_lower_faces_from_the_field_in_its_middle_eV": [2.0, 2.22], "k_mesh": [4, 2, 1], "largest_force_eV_per_angstrom": 0.083, "relaxation_settled": true, "thickest_mixed_layer_angstrom": 7.0, "contact_atoms": 88, "contact_atoms_over_3.6_angstrom_from_the_semiconductors": 19, "structure_from_the_learned_potential": {"lattice_angstrom": [[-8.005, 0.0, 0.0], [-4.002, -12.007, 0.0], [-2.38, 2.956, 40.715]], "species": ["Pt", "Pt", "Pt", "Pt", "Pt", "Pt", "Pt", "Pt", "Pt", "Pt", "Pt", "Pt", "Pt", "Pt", "Pt", "Be", "Be", "Be", "Be", "Be", "Be", "Be", "Be", "Be", "Be", "Be", "Pt", "Pt", "Pt", "Pt", "Pt", "Pt", "Pt", "Pt", "Pt", "Pt", "Pt", "Pt", "Pt", "Pt", "Te", "Te", "Pt", "Te", "Te", "Te", "Te", "Be", "Be", "Te", "Te", "Te", "Te", "Te", "Te", "Be", "Be", "Be", "Be", "Be", "Be", "Te", "Te", "Te", "Te", "Te", "Te", "Be", "Be", "Be", "Be", "Be", "Be", "Te", "Te", "Te", "Te", "Te", "Te", "Be", "Be", "Be", "Be", "Be", "Be", "Te", "Te", "Te", "Te", "Te", "Te", "Be", "Be", "Be", "Be", "Be", "Be", "Te", "Te", "Te", "Te", "Te", "Te", "Be", "Be", "Be", "Be", "Be", "Be", "Te", "Te", "Te", "Te", "Te", "Te", "Be", "Be", "Be", "Be", "Be", "Be", "Te", "Te", "Te", "Te", "Te", "Te", "Be", "Pt", "Be", "Te", "Te", "Te", "Te", "Te", "Pt", "Te", "Pt", "Pt", "Pt", "Pt", "Pt", "Pt", "Pt", "Pt", "Pt", "Pt", "Pt", "Pt", "Pt", "Be", "Be", "Be", "Be", "Be", "Be", "Be", "Be", "Pt", "Pt", "Pt", "Pt", "Pt", "Pt", "Pt", "Pt", "Pt", "Pt", "Pt", "Pt", "Pt", "Be", "Be", "Be", "Pt", "Pt", "Pt", "Pt", "Pt", "Pt", "Pt", "Pt", "Pt", "Pt", "Pt", "Pt", "Pt", "Pt", "Pt", "Pt", "Pt", "Pt", "Pt", "Pt", "Pt", "Pt", "Pt", "Pt", "Pt", "Pt", "Pt", "Pt", "Pt", "Pt"], "cartesian_positions_angstrom": [[-9.528, -9.886, -17.3], [-6.914, -0.299, -17.18], [-8.102, -7.499, -17.245], [-8.217, -2.733, -17.068], [-10.802, -7.468, -17.187], [-1.587, -0.282, -17.138], [-9.498, -5.072, -17.08], [-4.198, -9.895, -17.131], [-6.782, -5.098, -17.115], [-2.894, -2.692, -16.908], [-5.547, -2.725, -16.884], [-4.142, -5.109, -16.746], [-6.845, -9.894, -16.93], [-5.426, -7.487, -16.91], [-4.252, -0.328, -16.95], [-8.574, -10.621, -15.458], [-3.759, -8.537, -15.342], [-5.898, -1.077, -15.308], [-2.788, -0.979, -15.276], [-5.206, -10.928, -15.272], [-2.435, -6.193, -15.245], [-6.895, -8.007, -15.321], [-7.043, -3.55, -15.22], [-9.721, -3.582, -15.167], [-4.394, -3.451, -15.05], [-5.004, -6.343, -14.938], [-10.824, -10.768, -14.785], [-8.357, -1.192, -14.885], [-9.407, -8.387, -14.903], [-8.035, -5.979, -14.934], [-6.952, -9.888, -14.154], [-4.468, -0.178, -13.843], [-3.133, -4.698, -13.645], [-5.844, -4.715, -13.57], [-3.376, -7.442, -13.29], [-8.472, -3.905, -13.252], [-6.321, -2.099, -13.267], [-6.219, -7.425, -13.132], [-2.512, -2.045, -13.272], [-5.2, -11.576, -12.868], [-11.154, -9.965, -12.369], [-8.776, -6.562, -12.525], [-9.083, -11.152, -11.19], [-6.805, -9.86, -11.604], [-4.417, -1.765, -11.527], [-8.372, -1.757, -11.668], [-4.645, -5.939, -11.464], [-5.754, -6.099, -9.318], [-9.683, -9.887, -9.485], [-9.973, -7.746, -8.594], [-2.025, -3.436, -8.518], [-6.048, -3.919, -8.564], [-2.026, -0.573, -8.496], [-6.006, -0.048, -8.578], [-5.992, -8.237, -8.458], [-4.044, -3.924, -7.104], [-8.017, -3.934, -7.09], [-3.942, -8.011, -7.114], [-4.02, -0.079, -7.089], [-8.024, -7.99, -7.097], [-4.052, -12.069, -7.094], [-8.02, -5.974, -5.68], [-7.967, -1.995, -5.612], [-3.984, -5.981, -5.692], [-4.042, -2.003, -5.599], [-7.999, -10.036, -5.689], [-4.001, -10.036, -5.696], [-6.004, -10.006, -4.245], [-6.004, -6.004, -4.245], [-10.006, -10.006, -4.245], [-2.001, -6.004, -4.245], [-2.001, -2.001, -4.245], [-6.004, -2.001, -4.245], [-6.004, -8.005, -2.83], [-6.004, -4.002, -2.83], [-10.006, -8.005, -2.83], [-2.001, -4.002, -2.83], [-2.001, 0.0, -2.83], [-6.004, 0.0, -2.83], [-4.002, -12.007, -1.415], [-4.002, -8.005, -1.415], [-8.005, -12.007, -1.415], [-8.005, -8.005, -1.415], [-8.005, -4.002, -1.415], [-4.002, -4.002, -1.415], [-4.002, -10.006, 0.0], [-4.002, -6.004, 0.0], [-8.005, -10.006, 0.0], [-8.005, -6.004, 0.0], [-8.005, -2.001, 0.0], [-4.002, -2.001, 0.0], [-6.004, -2.001, 1.415], [-10.006, -10.006, 1.415], [-2.001, -2.001, 1.415], [-6.004, -10.006, 1.415], [-6.004, -6.004, 1.415], [-2.001, -6.004, 1.415], [-6.004, 0.0, 2.83], [-10.006, -8.005, 2.83], [-2.001, 0.0, 2.83], [-6.004, -8.005, 2.83], [-6.004, -4.002, 2.83], [-2.001, -4.002, 2.83], [-4.002, -4.002, 4.245], [-8.005, -12.007, 4.245], [-8.005, -4.002, 4.245], [-4.002, -12.007, 4.245], [-4.002, -8.005, 4.245], [-8.005, -8.005, 4.245], [-3.988, -1.997, 5.654], [-7.966, -10.023, 5.664], [-8.02, -2.0, 5.645], [-3.994, -10.012, 5.655], [-4.024, -6.006, 5.643], [-8.051, -5.992, 5.658], [-6.007, -1.966, 7.064], [-6.023, -6.12, 7.075], [-9.99, -10.092, 7.078], [-1.999, -2.007, 7.131], [-2.076, -5.927, 7.127], [-5.959, -9.998, 7.167], [-6.15, -4.027, 8.347], [-9.951, -8.011, 8.381], [-6.055, -8.013, 8.551], [-1.948, -0.046, 8.574], [-5.856, -0.021, 8.558], [-2.01, -3.974, 8.613], [-7.893, -0.081, 9.799], [-4.222, -3.626, 10.116], [-9.971, -8.097, 10.679], [-4.255, -9.877, 11.21], [-7.788, -10.395, 11.314], [-6.968, -2.683, 11.431], [-4.307, -5.823, 11.49], [-2.648, -2.25, 11.731], [-7.459, -0.202, 12.085], [-7.484, -6.587, 11.988], [-9.978, -9.49, 12.372], [-10.068, -6.642, 12.353], [-8.91, -4.178, 12.579], [-6.135, -9.004, 12.829], [-5.007, -1.638, 12.902], [-8.125, -11.13, 13.768], [-1.603, -0.502, 14.03], [-3.89, -10.358, 14.078], [-7.442, -2.28, 14.073], [-6.755, -5.036, 14.006], [-3.999, -5.578, 14.063], [-8.381, -8.05, 14.093], [-2.834, -3.094, 14.183], [-6.295, -0.226, 14.433], [-3.674, -8.06, 14.504], [-5.216, -3.182, 14.68], [-9.83, -6.293, 14.652], [-6.107, -10.272, 14.851], [-3.687, -1.045, 14.884], [-9.707, -9.862, 14.911], [-8.716, -4.166, 14.929], [-5.797, -7.38, 15.015], [-11.77, -11.906, 16.337], [-10.124, -7.971, 16.225], [-9.08, -11.695, 16.348], [-8.002, -6.21, 16.238], [-1.107, -2.459, 16.412], [-2.495, -4.938, 16.326], [-5.409, -4.873, 16.343], [-7.578, -9.323, 16.333], [-4.645, -9.256, 16.499], [-6.441, -2.228, 16.558], [-6.421, -11.911, 16.556], [-3.828, -2.473, 16.592], [-4.185, -6.878, 16.781], [-7.677, -4.174, 17.076], [-10.556, -10.085, 17.085], [-9.151, -10.167, 18.836], [-3.843, -10.198, 18.948], [-6.481, -0.562, 18.872], [-6.497, -10.172, 18.746], [-1.141, -0.592, 18.869], [-7.844, -2.979, 18.955], [-3.82, -0.585, 18.85], [-2.481, -3.039, 18.848], [-9.202, -5.455, 18.776], [-5.174, -3.0, 18.867], [-3.877, -5.44, 18.68], [-10.532, -7.81, 18.879], [-6.55, -5.43, 18.757], [-5.208, -7.794, 18.709], [-7.86, -7.79, 18.646], [-10.555, -10.961, 21.311], [-5.229, -10.956, 21.266], [-7.847, -1.33, 21.336], [-7.896, -10.957, 21.237], [-2.52, -1.32, 21.24], [-9.174, -3.756, 21.227], [-5.198, -1.328, 21.304], [-3.855, -3.73, 21.147], [-2.529, -6.147, 21.171], [-6.513, -3.732, 21.269], [-5.221, -6.152, 21.076], [-3.901, -8.568, 21.238], [-7.87, -6.162, 21.202], [-6.586, -8.555, 21.1], [-9.229, -8.563, 21.27]]}, "structure_relaxed_in_r2scan": {"lattice_angstrom": [[-8.005, 0.0, 0.0], [-4.002, -12.007, 0.0], [-2.419, 2.919, 40.714]], "species": ["Pt", "Pt", "Pt", "Pt", "Pt", "Pt", "Pt", "Pt", "Pt", "Pt", "Pt", "Pt", "Pt", "Pt", "Pt", "Be", "Be", "Be", "Be", "Be", "Be", "Be", "Be", "Be", "Be", "Be", "Pt", "Pt", "Pt", "Pt", "Pt", "Pt", "Pt", "Pt", "Pt", "Pt", "Pt", "Pt", "Pt", "Pt", "Te", "Te", "Pt", "Te", "Te", "Te", "Te", "Be", "Be", "Te", "Te", "Te", "Te", "Te", "Te", "Be", "Be", "Be", "Be", "Be", "Be", "Te", "Te", "Te", "Te", "Te", "Te", "Be", "Be", "Be", "Be", "Be", "Be", "Te", "Te", "Te", "Te", "Te", "Te", "Be", "Be", "Be", "Be", "Be", "Be", "Te", "Te", "Te", "Te", "Te", "Te", "Be", "Be", "Be", "Be", "Be", "Be", "Te", "Te", "Te", "Te", "Te", "Te", "Be", "Be", "Be", "Be", "Be", "Be", "Te", "Te", "Te", "Te", "Te", "Te", "Be", "Be", "Be", "Be", "Be", "Be", "Te", "Te", "Te", "Te", "Te", "Te", "Be", "Pt", "Be", "Te", "Te", "Te", "Te", "Te", "Pt", "Te", "Pt", "Pt", "Pt", "Pt", "Pt", "Pt", "Pt", "Pt", "Pt", "Pt", "Pt", "Pt", "Pt", "Be", "Be", "Be", "Be", "Be", "Be", "Be", "Be", "Pt", "Pt", "Pt", "Pt", "Pt", "Pt", "Pt", "Pt", "Pt", "Pt", "Pt", "Pt", "Pt", "Be", "Be", "Be", "Pt", "Pt", "Pt", "Pt", "Pt", "Pt", "Pt", "Pt", "Pt", "Pt", "Pt", "Pt", "Pt", "Pt", "Pt", "Pt", "Pt", "Pt", "Pt", "Pt", "Pt", "Pt", "Pt", "Pt", "Pt", "Pt", "Pt", "Pt", "Pt", "Pt"], "cartesian_positions_angstrom": [[-9.505, -9.869, -17.349], [-6.907, -0.293, -17.205], [-8.087, -7.475, -17.266], [-8.207, -2.739, -17.078], [-10.804, -7.448, -17.222], [-1.579, -0.272, -17.119], [-9.517, -5.063, -17.097], [-4.19, -9.875, -17.164], [-6.774, -5.07, -17.066], [-2.884, -2.685, -16.906], [-5.531, -2.706, -16.876], [-4.148, -5.076, -16.637], [-6.831, -9.883, -16.927], [-5.422, -7.463, -16.875], [-4.244, -0.322, -16.909], [-8.582, -10.591, -15.46], [-3.746, -8.525, -15.37], [-5.955, -1.114, -15.271], [-2.764, -0.997, -15.252], [-5.193, -10.924, -15.261], [-2.466, -6.228, -15.268], [-6.922, -7.973, -15.29], [-7.035, -3.484, -15.195], [-9.693, -3.552, -15.188], [-4.371, -3.296, -14.961], [-4.968, -6.422, -14.874], [-10.808, -10.787, -14.845], [-8.346, -1.225, -14.865], [-9.405, -8.416, -14.921], [-8.106, -6.001, -14.922], [-6.947, -9.887, -14.16], [-4.474, -0.188, -13.871], [-3.114, -4.701, -13.681], [-5.823, -4.728, -13.62], [-3.36, -7.445, -13.277], [-8.449, -3.874, -13.26], [-6.334, -2.097, -13.182], [-6.232, -7.436, -13.082], [-2.518, -2.057, -13.26], [-5.214, -11.594, -12.853], [-11.174, -9.984, -12.42], [-8.776, -6.463, -12.455], [-9.142, -11.162, -11.218], [-6.858, -9.883, -11.596], [-4.408, -1.749, -11.51], [-8.395, -1.766, -11.58], [-4.613, -5.916, -11.474], [-5.79, -6.095, -9.312], [-9.688, -9.877, -9.501], [-9.976, -7.765, -8.586], [-2.034, -3.476, -8.475], [-6.058, -3.923, -8.55], [-2.034, -0.587, -8.476], [-5.993, -0.032, -8.578], [-5.99, -8.226, -8.463], [-4.053, -3.941, -7.084], [-8.019, -3.952, -7.071], [-3.949, -8.016, -7.104], [-4.009, -0.076, -7.076], [-8.018, -7.994, -7.091], [-4.055, -12.072, -7.093], [-8.019, -5.986, -5.675], [-7.964, -1.998, -5.619], [-3.985, -5.989, -5.69], [-4.049, -2.007, -5.606], [-8.0, -10.03, -5.689], [-4.0, -10.036, -5.698], [-6.004, -10.006, -4.245], [-6.004, -6.004, -4.245], [-10.006, -10.006, -4.245], [-2.001, -6.004, -4.245], [-2.001, -2.001, -4.245], [-6.004, -2.001, -4.245], [-6.004, -8.005, -2.83], [-6.004, -4.002, -2.83], [-10.006, -8.005, -2.83], [-2.001, -4.002, -2.83], [-2.001, 0.0, -2.83], [-6.004, 0.0, -2.83], [-4.002, -12.007, -1.415], [-4.002, -8.005, -1.415], [-8.005, -12.007, -1.415], [-8.005, -8.005, -1.415], [-8.005, -4.002, -1.415], [-4.002, -4.002, -1.415], [-4.002, -10.006, 0.0], [-4.002, -6.004, 0.0], [-8.005, -10.006, 0.0], [-8.005, -6.004, 0.0], [-8.005, -2.001, 0.0], [-4.002, -2.001, 0.0], [-6.004, -2.001, 1.415], [-10.006, -10.006, 1.415], [-2.001, -2.001, 1.415], [-6.004, -10.006, 1.415], [-6.004, -6.004, 1.415], [-2.001, -6.004, 1.415], [-6.004, 0.0, 2.83], [-10.006, -8.005, 2.83], [-2.001, 0.0, 2.83], [-6.004, -8.005, 2.83], [-6.004, -4.002, 2.83], [-2.001, -4.002, 2.83], [-4.002, -4.002, 4.245], [-8.005, -12.007, 4.245], [-8.005, -4.002, 4.245], [-4.002, -12.007, 4.245], [-4.002, -8.005, 4.245], [-8.005, -8.005, 4.245], [-3.996, -2.002, 5.659], [-7.979, -10.053, 5.614], [-8.032, -2.003, 5.655], [-3.99, -9.973, 5.737], [-4.018, -6.059, 5.711], [-8.056, -5.97, 5.609], [-6.017, -1.986, 7.04], [-6.082, -6.034, 7.025], [-9.93, -10.156, 7.076], [-2.021, -2.028, 7.122], [-2.016, -5.885, 7.112], [-6.04, -10.091, 7.125], [-6.189, -4.035, 8.345], [-9.455, -8.028, 8.367], [-6.533, -8.025, 8.454], [-1.942, -0.053, 8.578], [-5.836, -0.058, 8.558], [-2.015, -3.984, 8.638], [-7.876, -0.047, 9.801], [-4.272, -3.528, 10.097], [-9.91, -8.139, 10.706], [-4.222, -9.791, 11.103], [-7.832, -10.432, 11.322], [-6.983, -2.558, 11.388], [-4.194, -5.781, 11.396], [-2.659, -2.249, 11.739], [-7.401, -0.081, 12.15], [-7.386, -6.569, 12.008], [-9.99, -9.5, 12.428], [-9.966, -6.609, 12.307], [-8.85, -4.131, 12.544], [-6.131, -9.02, 12.761], [-4.998, -1.54, 12.903], [-8.068, -11.048, 13.842], [-1.566, -0.46, 14.021], [-3.884, -10.323, 14.133], [-7.41, -2.254, 14.083], [-6.702, -5.01, 14.013], [-3.958, -5.598, 13.996], [-8.356, -8.048, 14.114], [-2.822, -3.067, 14.184], [-6.294, -0.17, 14.474], [-3.622, -8.019, 14.51], [-5.202, -3.14, 14.677], [-9.806, -6.289, 14.619], [-6.089, -10.16, 14.869], [-3.689, -1.017, 14.864], [-9.702, -9.815, 14.947], [-8.713, -4.159, 14.902], [-5.771, -7.363, 14.97], [-11.77, -11.905, 16.391], [-10.116, -7.913, 16.234], [-9.088, -11.653, 16.391], [-7.969, -6.196, 16.217], [-1.088, -2.456, 16.377], [-2.514, -4.962, 16.283], [-5.331, -4.868, 16.315], [-7.585, -9.288, 16.375], [-4.64, -9.22, 16.518], [-6.417, -2.207, 16.578], [-6.429, -11.876, 16.528], [-3.81, -2.43, 16.592], [-4.17, -6.865, 16.784], [-7.632, -4.146, 17.024], [-10.557, -10.03, 17.097], [-9.174, -10.166, 18.868], [-3.876, -10.193, 18.95], [-6.502, -0.558, 18.923], [-6.528, -10.186, 18.758], [-1.159, -0.6, 18.857], [-7.85, -2.986, 18.943], [-3.838, -0.593, 18.862], [-2.481, -3.038, 18.828], [-9.203, -5.44, 18.731], [-5.183, -3.001, 18.868], [-3.876, -5.415, 18.671], [-10.55, -7.797, 18.846], [-6.561, -5.427, 18.698], [-5.224, -7.782, 18.708], [-7.878, -7.79, 18.667], [-10.565, -10.957, 21.334], [-5.24, -11.003, 21.264], [-7.856, -1.358, 21.37], [-7.906, -10.984, 21.242], [-2.53, -1.371, 21.233], [-9.184, -3.773, 21.223], [-5.219, -1.35, 21.316], [-3.876, -3.748, 21.129], [-2.552, -6.144, 21.13], [-6.539, -3.754, 21.26], [-5.248, -6.161, 21.035], [-3.922, -8.579, 21.214], [-7.898, -6.175, 21.188], [-6.602, -8.583, 21.09], [-9.253, -8.559, 21.282]]}}, {"contact_face": "(110)", "contact_strains_percent": [1.6, -4.2], "area_angstrom2": 64.1, "formula": "Be41Pt51Te36", "electron_barrier_eV": 2.27, "hole_barrier_eV": 0.13, "interface_energy_J_per_m2": -0.66, "k_mesh": [6, 2, 1], "largest_force_eV_per_angstrom": 0.069, "relaxation_settled": true, "thickest_mixed_layer_angstrom": 3.2, "contact_atoms": 51, "contact_atoms_over_3.6_angstrom_from_the_semiconductors": 13, "structure_from_the_learned_potential": {"lattice_angstrom": [[4.002, 4.002, 0.0], [-8.005, 8.005, 0.0], [2.568, -0.125, 39.498]], "species": ["Pt", "Pt", "Pt", "Pt", "Pt", "Pt", "Pt", "Pt", "Pt", "Pt", "Pt", "Pt", "Be", "Be", "Be", "Be", "Be", "Be", "Be", "Be", "Pt", "Pt", "Pt", "Pt", "Pt", "Pt", "Te", "Te", "Te", "Te", "Be", "Te", "Te", "Te", "Te", "Be", "Be", "Be", "Be", "Te", "Te", "Te", "Te", "Be", "Be", "Be", "Be", "Te", "Te", "Te", "Te", "Be", "Be", "Be", "Be", "Te", "Te", "Te", "Te", "Be", "Be", "Be", "Be", "Te", "Te", "Te", "Te", "Be", "Be", "Be", "Be", "Te", "Te", "Te", "Te", "Be", "Be", "Be", "Be", "Te", "Te", "Te", "Te", "Be", "Te", "Te", "Te", "Te", "Pt", "Pt", "Be", "Pt", "Pt", "Pt", "Pt", "Pt", "Be", "Be", "Pt", "Pt", "Be", "Be", "Be", "Be", "Pt", "Pt", "Pt", "Pt", "Pt", "Pt", "Pt", "Pt", "Pt", "Pt", "Pt", "Pt", "Pt", "Pt", "Pt", "Pt", "Pt", "Pt", "Pt", "Pt", "Pt", "Pt", "Pt", "Pt"], "cartesian_positions_angstrom": [[-2.23, 5.219, -17.386], [-4.938, 7.908, -17.353], [0.43, 2.536, -17.331], [-4.227, 3.21, -17.364], [-6.94, 5.895, -17.35], [-1.57, 0.554, -17.275], [-2.538, 7.525, -15.672], [0.162, 4.869, -15.594], [-4.59, 5.588, -15.728], [0.764, 0.186, -15.591], [2.753, 2.277, -15.678], [-1.875, 2.87, -15.679], [-2.274, 5.208, -15.208], [-4.845, 7.994, -15.154], [0.435, 2.431, -15.137], [-6.856, 5.819, -15.151], [-4.302, 3.213, -15.17], [-0.945, 3.784, -13.77], [-2.64, 1.848, -13.809], [-0.186, -0.966, -13.761], [-5.829, 6.952, -13.432], [-3.221, 4.118, -13.463], [1.506, 3.557, -13.474], [-0.331, 1.353, -13.238], [-3.608, 8.684, -13.356], [-1.381, 6.218, -13.386], [-5.745, 9.429, -12.043], [-3.78, 6.192, -11.955], [0.028, 4.858, -11.602], [-0.822, 2.044, -10.62], [1.493, 1.756, -9.634], [-2.033, 4.705, -8.529], [2.049, 3.876, -8.549], [-6.002, 7.696, -8.536], [-2.0, 7.592, -8.5], [4.056, 3.921, -7.106], [-4.019, 4.055, -7.079], [-0.02, 4.139, -7.144], [-4.024, 7.937, -7.102], [-0.017, 2.031, -5.744], [0.06, 6.054, -5.645], [-4.041, 5.998, -5.607], [-4.001, 9.954, -5.662], [-6.004, 6.004, -4.245], [2.001, 2.001, -4.245], [2.001, 6.004, -4.245], [-2.001, 6.004, -4.245], [-6.004, 8.005, -2.83], [2.001, 4.002, -2.83], [-2.001, 4.002, -2.83], [-2.001, 8.005, -2.83], [0.0, 8.005, -1.415], [-4.002, 8.005, -1.415], [0.0, 0.0, -1.415], [0.0, 4.002, -1.415], [-4.002, 6.004, 0.0], [-4.002, 10.006, 0.0], [0.0, 2.001, 0.0], [0.0, 6.004, 0.0], [2.001, 6.004, 1.415], [-2.001, 6.004, 1.415], [-2.001, 10.006, 1.415], [2.001, 2.001, 1.415], [-2.001, 4.002, 2.83], [-2.001, 8.005, 2.83], [-6.004, 8.005, 2.83], [2.001, 4.002, 2.83], [0.0, 0.0, 4.245], [0.0, 4.002, 4.245], [-4.002, 4.002, 4.245], [-4.002, 8.005, 4.245], [-0.02, 1.952, 5.621], [0.03, 6.057, 5.626], [-3.976, 5.983, 5.714], [-4.04, 10.016, 5.698], [-2.03, 10.001, 7.128], [1.923, 1.975, 7.103], [-1.905, 6.014, 7.114], [-1.987, 2.032, 7.062], [-6.174, 7.999, 8.584], [-1.892, 8.003, 8.576], [1.455, 4.033, 8.467], [-1.404, 3.995, 8.531], [-4.028, 7.628, 9.496], [0.32, 6.728, 11.527], [1.317, 2.189, 11.662], [-4.068, 6.3, 11.581], [-2.969, 9.934, 12.351], [-1.194, 2.927, 12.383], [0.995, 4.623, 12.868], [3.401, 5.006, 13.298], [-6.426, 8.288, 13.504], [-3.048, 4.665, 13.668], [2.915, 2.868, 13.742], [-3.449, 7.684, 13.676], [-0.932, 6.56, 13.883], [-0.846, 4.249, 14.263], [1.463, 6.426, 14.288], [0.413, 2.444, 14.84], [-2.78, 10.03, 14.99], [-4.828, 8.246, 15.419], [2.742, 4.658, 15.555], [0.06, 7.67, 15.612], [-2.105, 5.486, 15.617], [-4.311, 5.923, 16.0], [0.382, 5.147, 16.091], [-2.188, 7.725, 16.192], [-1.721, 3.168, 16.285], [-5.081, 10.433, 16.43], [-7.002, 8.371, 16.433], [0.009, 7.439, 17.844], [2.599, 4.795, 17.836], [-2.631, 10.047, 17.782], [-2.025, 5.469, 17.836], [0.624, 2.78, 17.801], [-4.611, 8.034, 17.786], [0.313, 5.089, 19.256], [-5.013, 10.409, 19.252], [-2.34, 7.771, 19.252], [-1.68, 3.109, 19.261], [-7.02, 8.414, 19.265], [-4.351, 5.762, 19.261], [0.67, 2.738, 20.722], [-4.703, 8.097, 20.736], [-2.022, 5.437, 20.733], [2.677, 4.749, 20.754], [-2.69, 10.107, 20.716], [-0.021, 7.438, 20.74]]}, "structure_relaxed_in_r2scan": {"lattice_angstrom": [[4.002, 4.002, 0.0], [-8.005, 8.005, 0.0], [2.537, -0.138, 39.434]], "species": ["Pt", "Pt", "Pt", "Pt", "Pt", "Pt", "Pt", "Pt", "Pt", "Pt", "Pt", "Pt", "Be", "Be", "Be", "Be", "Be", "Be", "Be", "Be", "Pt", "Pt", "Pt", "Pt", "Pt", "Pt", "Te", "Te", "Te", "Te", "Be", "Te", "Te", "Te", "Te", "Be", "Be", "Be", "Be", "Te", "Te", "Te", "Te", "Be", "Be", "Be", "Be", "Te", "Te", "Te", "Te", "Be", "Be", "Be", "Be", "Te", "Te", "Te", "Te", "Be", "Be", "Be", "Be", "Te", "Te", "Te", "Te", "Be", "Be", "Be", "Be", "Te", "Te", "Te", "Te", "Be", "Be", "Be", "Be", "Te", "Te", "Te", "Te", "Be", "Te", "Te", "Te", "Te", "Pt", "Pt", "Be", "Pt", "Pt", "Pt", "Pt", "Pt", "Be", "Be", "Pt", "Pt", "Be", "Be", "Be", "Be", "Pt", "Pt", "Pt", "Pt", "Pt", "Pt", "Pt", "Pt", "Pt", "Pt", "Pt", "Pt", "Pt", "Pt", "Pt", "Pt", "Pt", "Pt", "Pt", "Pt", "Pt", "Pt", "Pt", "Pt"], "cartesian_positions_angstrom": [[-2.21, 5.228, -17.348], [-4.883, 7.907, -17.319], [0.492, 2.532, -17.348], [-4.194, 3.217, -17.328], [-6.901, 5.894, -17.321], [-1.52, 0.527, -17.27], [-2.479, 7.508, -15.658], [0.206, 4.864, -15.633], [-4.554, 5.58, -15.7], [0.824, 0.208, -15.614], [2.809, 2.272, -15.658], [-1.832, 2.854, -15.734], [-2.228, 5.199, -15.165], [-4.786, 7.99, -15.12], [0.504, 2.471, -15.156], [-6.81, 5.83, -15.134], [-4.25, 3.216, -15.132], [-0.896, 3.754, -13.834], [-2.608, 1.836, -13.883], [-0.108, -0.964, -13.768], [-5.764, 6.954, -13.415], [-3.145, 4.09, -13.432], [1.587, 3.568, -13.471], [-0.274, 1.384, -13.314], [-3.563, 8.703, -13.338], [-1.211, 6.113, -13.34], [-5.721, 9.371, -12.047], [-3.617, 6.225, -11.977], [0.258, 4.904, -11.49], [-0.887, 2.291, -10.877], [1.45, 1.812, -9.604], [-2.066, 4.678, -8.46], [1.971, 3.876, -8.508], [-6.083, 7.73, -8.561], [-2.016, 7.55, -8.466], [4.001, 3.925, -7.094], [-4.047, 4.043, -7.034], [-0.039, 4.095, -7.089], [-4.084, 7.943, -7.109], [-0.04, 2.008, -5.716], [0.053, 6.041, -5.632], [-4.062, 6.01, -5.614], [-4.011, 9.951, -5.672], [-6.004, 6.004, -4.245], [2.001, 2.001, -4.245], [2.001, 6.004, -4.245], [-2.001, 6.004, -4.245], [-6.004, 8.005, -2.83], [2.001, 4.002, -2.83], [-2.001, 4.002, -2.83], [-2.001, 8.005, -2.83], [0.0, 8.005, -1.415], [-4.002, 8.005, -1.415], [0.0, 0.0, -1.415], [0.0, 4.002, -1.415], [-4.002, 6.004, 0.0], [-4.002, 10.006, 0.0], [0.0, 2.001, 0.0], [0.0, 6.004, 0.0], [2.001, 6.004, 1.415], [-2.001, 6.004, 1.415], [-2.001, 10.006, 1.415], [2.001, 2.001, 1.415], [-2.001, 4.002, 2.83], [-2.001, 8.005, 2.83], [-6.004, 8.005, 2.83], [2.001, 4.002, 2.83], [0.0, 0.0, 4.245], [0.0, 4.002, 4.245], [-4.002, 4.002, 4.245], [-4.002, 8.005, 4.245], [-0.02, 1.955, 5.611], [0.02, 6.066, 5.619], [-3.985, 5.988, 5.71], [-4.039, 10.019, 5.689], [-2.037, 10.008, 7.113], [1.92, 1.992, 7.076], [-1.917, 6.028, 7.091], [-1.991, 2.04, 7.034], [-6.199, 8.026, 8.55], [-1.908, 8.02, 8.562], [1.466, 4.052, 8.436], [-1.404, 4.004, 8.483], [-4.057, 7.71, 9.456], [0.395, 6.786, 11.578], [1.327, 2.186, 11.636], [-4.082, 6.365, 11.544], [-2.934, 9.893, 12.382], [-1.146, 2.904, 12.449], [0.979, 4.616, 12.906], [3.356, 4.991, 13.369], [-6.488, 8.299, 13.52], [-3.071, 4.611, 13.681], [2.952, 2.825, 13.736], [-3.434, 7.631, 13.704], [-0.952, 6.505, 13.88], [-0.866, 4.228, 14.301], [1.464, 6.39, 14.331], [0.473, 2.472, 14.879], [-2.762, 10.022, 15.041], [-4.8, 8.248, 15.466], [2.74, 4.677, 15.609], [0.057, 7.63, 15.582], [-2.084, 5.44, 15.63], [-4.293, 5.893, 16.033], [0.389, 5.128, 16.134], [-2.207, 7.677, 16.206], [-1.7, 3.144, 16.323], [-5.095, 10.438, 16.437], [-7.004, 8.361, 16.44], [0.002, 7.444, 17.819], [2.619, 4.775, 17.871], [-2.629, 10.033, 17.766], [-2.007, 5.434, 17.842], [0.637, 2.753, 17.834], [-4.609, 8.038, 17.782], [0.311, 5.089, 19.237], [-4.99, 10.398, 19.231], [-2.318, 7.739, 19.216], [-1.678, 3.092, 19.255], [-6.993, 8.392, 19.255], [-4.326, 5.742, 19.226], [0.673, 2.723, 20.692], [-4.68, 8.075, 20.705], [-2.02, 5.428, 20.73], [2.671, 4.753, 20.736], [-2.661, 10.079, 20.669], [-0.015, 7.431, 20.727]]}}], "notes_on_the_results": {"notes": ["the chemical potentials given are in the middle of the range that the two crystals allow; the search could add or remove atoms at those, as if from a reservoir, and the interface energy includes what that gained; had the two crystals been their only source, with pure elements left over, the same cells would give about −0.4 J/m², or less if those elements reacted in turn", "at hole barriers under 0.00 eV the Fermi level is inside r²SCAN's own valence band, whose holes may hold the barrier up", "in all of its cells the two crystals have mixed, so the interface isn't abrupt: the barrier there is that of the mixed layer found, and not of the contact's own crystal and face, and the interface energy includes the heat of that reaction, as far as this thin cell and short search let it go"]}, "run_times": ["structure search with the learned potential PET-MAD, 7 runs (124 to 204 atoms): 531 to 909 s each on 16 vCPUs (AMD EPYC).", "r²SCAN relaxation in our DFT code, 4 runs (128 to 204 atoms): 154 to 574 s each on 16 vCPUs (AMD EPYC, Intel Xeon).", "r²SCAN single point in our DFT code (132 atoms): 857 s on 16 vCPUs (AMD EPYC).", "r²SCAN single point in our DFT code, 2 runs (166 to 204 atoms): 187 to 245 s each on 60 vCPUs (AMD EPYC).", "r²SCAN single point in our DFT code (128 atoms): 133 s on 16 vCPUs (AMD EPYC)."]}